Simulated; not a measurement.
{"formula": "Li2UMo2O10", "space_group": "P-1", "property": "relaxed structure and formation energy", "method": {"name": "r²SCAN", "program": "dft", "known_error": "On compounds of Pa to Cm in our tests, with or without rVV10, it missed over 50 measured formation enthalpies by 0.07 to 0.08 eV per atom and 147 volumes by 2.2% on average."}, "notes": ["The values with spin–orbit coupling rest on a further run, with no atom moved. All the others leave it out. With Pa to Cm we haven't tested the coupling's effect on the formation energy against measurement, and it can differ much between functionals and between programs.", "The hull is built from a list of measured and predicted phases of these elements, in the same method. Most of those were relaxed by a learned potential and then loosely by DFT, which in a few left the potential's cell as it was.", "In our tests the cohesive energies of 22 transition metals missed by 0.4 eV per atom on average, and a compound carries its elements' errors in proportion.", "In our tests the cohesive energies of Th to Cm missed by up to 1 eV per atom.", "A label such as O1 counts that element's sites, in the structure's order.", "The formation energy is relative to bcc Li, α-U, bcc Mo and O₂ molecules.", "Our list of phases has no other structure of this formula, so none was compared.", "Uranium has no stable isotope, so this crystal is radioactive.", "Where empty 5f levels set the gap, that in r²SCAN can be far narrower than a hybrid functional's, and we haven't tested it against measurement.", "With spin–orbit coupling a gap in r²SCAN is usually too narrow, so it needn't be nearer the real one than the gap without."], "structure": {"cell": {"a": 5.391, "b": 5.814, "c": 8.241, "alpha": 108.1, "beta": 100.44, "gamma": 104.6}, "sites": [["Li", "2i", 0.4768, 0.2148, 0.4263], ["U", "1a", 0, 0, 0], ["Mo", "2i", 0.0813, 0.3459, 0.6949], ["O", "2i", 0.0235, 0.6256, 0.8243], ["O", "2i", 0.2085, 0.2072, 0.8439], ["O", "2i", 0.2215, 0.8724, 0.4555], ["O", "2i", 0.3043, 0.4316, 0.5777], ["O", "2i", 0.31, 0.061, 0.1593]], "relaxed_in": "r²SCAN", "before_relaxation": {"source": "a measured one from the Crystallography Open Database", "space_group": "P-1", "cell": {"a": 5.346, "b": 5.83, "c": 8.265, "alpha": 108.27, "beta": 100.57, "gamma": 104.12}, "sites": [["Li", "2i", 0.4796, 0.2157, 0.4253], ["U", "1a", 0, 0, 0], ["Mo", "2i", 0.0856, 0.3493, 0.6989], ["O", "2i", 0.0287, 0.6292, 0.8257], ["O", "2i", 0.209, 0.2081, 0.8464], ["O", "2i", 0.2179, 0.8636, 0.4512], ["O", "2i", 0.3096, 0.4277, 0.5812], ["O", "2i", 0.3108, 0.0628, 0.1587]]}}, "values": {"formation_energy_eV_per_atom": -2.516, "energy_above_hull_meV_per_atom": 0, "cohesive_energy_eV_per_atom": 5.73, "band_gap_eV": 2.81, "gap_is_direct": true, "least_direct_gap_eV": 2.81, "density_g_per_cm3": 4.4, "volume_Å3_per_atom": 15.2, "magnetic_order": "none", "formation_energy_with_spin_orbit_eV_per_atom": -2.525, "band_gap_with_spin_orbit_eV": 2.51, "least_direct_gap_with_spin_orbit_eV": 2.54, "dimensions_of_bonding": 3, "is_polar": false, "nearest_neighbours_Å": {"Mo–O": 1.74, "U–O": 1.81, "Li–O": 2.0}, "neighbours": {"Li": "5 O at 2.00 to 2.23 Å [LiO₅ trigonal bipyramid]", "U": "6 O (2 at 1.81, 2 at 2.26 and 2 at 2.27 Å, the nearest two 180° apart) [UO₆ octahedron, uneven bonds, angles 87 to 93°]", "Mo": "4 O at 1.74 to 1.79 Å [MoO₄ tetrahedron]", "O1 and O2": "1 Mo at 1.78 to 1.79 Å and 1 U at 2.26 to 2.27 Å", "O3 and O4": "1 Mo at 1.74 to 1.75 Å and 2 Li at 2.00 to 2.23 Å", "O5": "1 U at 1.81 Å and 1 Li at 2.03 Å"}, "shortest_distances_of_other_pairs_Å": {"Li–Li": 3.08, "Li–Mo": 3.34, "Li–U": 3.59, "U–Mo": 3.7}, "lowest_mixture_of_other_formulas": [{"formula": "UMoO6", "space_group": "P2_1/c", "share_of_atoms": 0.533, "formation_energy_eV_per_atom": -2.682, "structure_is_from": "the Materials Project"}, {"formula": "Li2MoO4", "space_group": "R-3", "share_of_atoms": 0.467, "formation_energy_eV_per_atom": -2.323, "structure_is_from": "the Materials Project"}], "energy_above_that_mixture_meV_per_atom": -2}, "measured": ["Measured at an unlisted temperature: a = 5.346 Å, b = 5.830 Å, c = 8.265 Å, α = 108.27°, β = 100.57° and γ = 104.12° (Krivovichev and Burns, Solid State Sciences 5, 481, 2003; COD 1534033). The relaxed volume is 0.2% larger. In the measured cell, the relaxed fractional coordinates put every atom within 0.06 Å of its measured place.", "Measured: formation enthalpy -3456 kJ/mol (powder, 298 K, HF solution calorimetry).", "Measured: formation enthalpy -3456 kJ/mol, or -2.388 eV/atom (powder, 298 K, HF solution calorimetry).", "Measured: volume 15.17 Å³/atom (diffraction)."], "notes_on_the_results": {"notes": ["DFT reaches this structure both by itself and after a learned potential has taken the relaxation's first steps. No distortion of lower symmetry was looked for, except any that an order of spins or orbitals brings, so the crystal may be unstable against one.", "Through its 5 O, Li shares edges with 2 Li, and corners with 1 U and 4 Mo. Through its 6 O, U shares corners with 2 Li and 4 Mo. Through its 4 O, Mo shares corners with 4 Li and 2 U.", "The relaxed crystal is itself among the listed phases, one from the Materials Project, and the Materials Project or the COD lists a sample in its space group.", "No moments survive from a start with parallel spins.", "The band gap is direct, at the zone-boundary point k = (0.5, −0.5, 0.5). The conduction bands are as low at the zone-boundary point k = (0.5, 0, −0.5), to within 0.01 eV. Here k is in the reciprocal axes of the conventional cell."]}, "run_times": {"relaxation_and_ground_state": ["r²SCAN single point, 3 runs (15 atoms): from 15 s (48 k-points, spin-polarised) to 29 s (192 k-points) on 16 vCPUs, summing to 59 s.", "r²SCAN single point (15 atoms, 36 k-points): 10 s on 4 vCPUs (AMD EPYC).", "r²SCAN relaxation, 2 runs (15 atoms): 12 s (36 k-points, 4 steps) and 36 s (48 k-points, 11 steps) on 16 vCPUs (AMD EPYC).", "r²SCAN single point with band energies, 2 runs (15 atoms, 60 k-points): 9 s (bands at 59 k-points) and 11 s (bands at 185 k-points) on 16 vCPUs (AMD EPYC).", "r²SCAN+SOC single point with band energies, 2 runs (15 atoms, 36 k-points): 38 s (bands at 14 k-points) and 4.9 min (with a search for the band edges over many further k-points) on 16 vCPUs (AMD EPYC).", "Together these used 2.1 vCPU-hours."]}}